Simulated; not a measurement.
{"material": "amorphous SiO₂/largely crystalline HfO₂ with an oxide layer of 50% La and 50% Ra", "family": "dipole layers between amorphous silica and largely crystalline hafnia", "design": {"dopant": "La", "codopant": "Ra", "share": 50}, "added_cations_1e14_per_cm2": {"La": 3.63, "Ra": 3.63}, "method": "Learned potentials made this structure. NEP89 quenched the two films, and PET-MAD relaxed them, and then, with every mass set to 25 u, melted the middle of the stack at 5000 K, held it at 3200 K for 4.5 ps, cooled it to 1400 K in 9 ps and then to 100 K, and relaxed it. r²SCAN at 500 eV (PAW, Γ point, dipole correction) then relaxed it for up to 12 steps, towards 0.12 eV/Å. Atoms tagged 0 stayed where the potentials put them, and those tagged 2 moved as one body. The undoped stacks' and crystalline oxides' values were calculated beforehand in the DFT code, with the same PAW files. A threshold shift is the vacuum step of a blank, which is the same stack with a layer of HfO₂, less this stack's.", "check_against_measurements": "This method missed its check: for six elements, differences between mean shifts were 0.32 V off, where 0.25 was allowed and predicting no change gives 0.44. That supports a large change's direction, and not its size. The other quantities are unchecked. No measured shift was compared for Ra.", "limits": "There is no silicon channel, gate metal or fixed charge, and the layer was put at the interface by hand. The potentials have no explicit long-range electrostatics. PET-MAD's energies favour large dipoles more than r²SCAN's do, so it probably exaggerates differences between layers. The slab's free faces can set its gap. The melt's height is fixed by an assumed volume for each oxide, which the added thickness mostly repeats.", "note": "This is one small glass. Its step scatters from glass to glass by 0.6 to 1.2 V, depending on the layer, so only the mean of many is a prediction. A state's shares are as the DFT code divides it among the atoms, and another division would give other shares.", "zero_of_the_shifts": "The blank only adds HfO₂ to HfO₂, which should shift nothing, yet its vacuum step lies 0.26 ± 0.05 V from that of the stack with no layer, for an unknown cause. So the zero of these shifts is unsure by about that much, and those from the blank were mostly more negative than the measured ones.", "threshold_shift_of_all_cells_V": {"mean": -1.103, "standard_error": 0.084, "cells": 127, "mean_from_the_stack_with_no_layer": -0.842}, "r2SCAN": {"vacuum_step_hafnia_less_silica_eV": 0.74, "slab_gap_eV": 2.95, "highest_filled_state_shares": {"Si": 0.0, "O": 0.84, "Hf": 0.01, "La": 0.09, "Ra": 0.06}, "lowest_empty_state_shares": {"Si": 0.3, "O": 0.67, "Hf": 0.0, "La": 0.02, "Ra": 0.01}, "threshold_shift_V": -2.341, "largest_force_left_eV_per_angstrom": 0.111, "dopants": {"La": {"effective_coordination_number": 4.62, "oxygen_bond_angstrom": 2.379, "share_of_its_oxygens_on_Si": 0.38, "share_of_its_oxygens_on_Hf": 0.56}, "Ra": {"effective_coordination_number": 6.18, "oxygen_bond_angstrom": 2.813, "share_of_its_oxygens_on_Si": 0.35, "share_of_its_oxygens_on_Hf": 0.61}}, "Si_O_Si_bridges": 44, "oxygens_on_one_Si": 7, "O_O_bonds": 0}, "structure_from_the_learned_potentials": {"cell_angstrom": [10.5, 10.5, 30.0], "elements": "Si Si Si Si O Si O O O O O O O O Si O Si O O O O Si Si O Si O Si Si O Si O Si O O Si O O Si Si O Si O O O Si O Si O O O O O O O O Si O O O Si O O O O O O Si O O O Si O O O O Hf Hf Hf O O Hf O Hf O Hf O O Hf O O Hf Hf O O Hf Hf O O Hf Hf O O O O Hf O O Hf O Hf O O Hf O O O O O O O Hf O O O O Hf Hf O O O O O Hf Hf O O O O O O O O Hf Hf La O Ra O Ra O O La La O O O O O Ra La Ra O", "tags": "101101010100101010011001100100000010100100011100110111110010110101011110122222222111122111122121111111221112212121212212111211212211122212122222111111111111111111", "positions_angstrom": [[7.112, 10.043, 10.513], [0.029, 0.477, 6.334], [5.173, 1.712, 11.266], [2.53, 0.764, 10.062], [0.359, 4.674, 5.695], [2.36, 5.267, 11.053], [9.82, 3.483, 7.717], [3.222, 4.29, 10.09], [0.684, 6.24, 7.904], [6.439, 0.7, 11.535], [0.181, 1.954, 5.682], [3.672, 9.9, 7.986], [9.796, 7.43, 10.236], [10.15, 7.222, 5.706], [4.712, 3.986, 9.554], [7.643, 7.976, 5.784], [10.321, 6.141, 9.312], [6.54, 6.491, 7.582], [8.519, 3.264, 5.414], [4.965, 7.83, 9.398], [0.117, 1.585, 15.922], [5.299, 6.483, 8.594], [2.772, 0.63, 7.384], [3.95, 2.555, 20.269], [0.612, 10.068, 11.539], [7.267, 3.893, 7.636], [9.726, 9.904, 8.855], [8.622, 7.411, 11.39], [4.418, 3.445, 8.085], [9.18, 8.419, 6.21], [9.658, 9.838, 5.534], [4.358, 3.107, 6.515], [4.987, 6.878, 5.503], [2.139, 1.494, 8.613], [4.03, 3.736, 13.204], [1.559, 10.446, 6.542], [2.909, 6.815, 11.138], [0.732, 6.16, 6.274], [6.57, 6.749, 5.993], [7.406, 8.58, 11.159], [3.713, 6.039, 6.166], [9.44, 8.628, 7.829], [3.912, 6.239, 7.77], [8.437, 3.294, 10.014], [4.526, 9.34, 9.218], [3.222, 9.487, 10.308], [8.556, 4.02, 8.591], [9.779, 0.637, 7.778], [5.677, 3.053, 10.512], [0.3, 8.927, 14.625], [2.232, 6.563, 5.773], [5.822, 1.305, 15.678], [5.569, 5.346, 9.675], [8.08, 9.338, 14.488], [0.842, 5.354, 10.41], [9.479, 9.125, 13.758], [7.074, 5.351, 5.343], [8.817, 5.601, 8.914], [5.487, 4.442, 13.112], [9.993, 3.36, 6.105], [7.844, 6.04, 11.647], [1.624, 0.896, 11.384], [3.708, 4.437, 5.818], [0.482, 9.844, 9.886], [3.584, 1.677, 6.426], [9.295, 7.769, 12.806], [7.146, 3.866, 6.011], [4.14, 8.679, 12.693], [1.525, 8.853, 12.081], [8.491, 10.394, 9.798], [3.001, 8.346, 11.67], [5.812, 2.971, 5.781], [4.543, 4.232, 17.431], [0.706, 6.731, 24.604], [7.709, 6.731, 24.597], [4.209, 0.112, 23.126], [5.958, 2.777, 24.227], [7.708, 0.114, 23.128], [5.958, 4.247, 22.834], [9.46, 6.776, 22.641], [9.457, 2.776, 24.234], [6.34, 3.083, 19.539], [4.884, 6.654, 17.229], [6.083, 5.744, 18.811], [3.605, 9.396, 18.414], [5.959, 6.775, 22.641], [9.459, 4.248, 22.843], [4.599, 4.201, 19.42], [5.212, 0.214, 18.741], [1.983, 8.215, 19.339], [9.7, 3.438, 15.993], [7.709, 5.362, 23.124], [7.704, 3.924, 24.654], [9.13, 3.408, 20.034], [0.709, 5.364, 23.13], [7.874, 4.609, 19.074], [2.529, 5.07, 19.083], [9.553, 5.673, 18.735], [0.62, 0.299, 17.384], [2.373, 1.277, 20.562], [0.959, 2.699, 20.533], [10.14, 9.076, 17.421], [2.455, 1.528, 22.644], [2.457, 9.5, 22.843], [9.561, 1.519, 20.511], [0.625, 0.178, 21.036], [3.044, 6.485, 16.482], [0.706, 0.114, 23.13], [5.96, 1.524, 22.644], [6.124, 7.02, 20.497], [2.454, 6.778, 22.646], [0.325, 5.031, 15.607], [4.208, 5.363, 23.125], [0.846, 5.781, 20.949], [4.21, 6.729, 24.6], [8.101, 3.667, 17.21], [9.457, 9.499, 22.838], [4.209, 3.922, 24.652], [4.39, 7.616, 19.354], [5.959, 9.496, 22.837], [5.744, 1.248, 20.355], [4.329, 5.57, 20.977], [7.547, 5.593, 20.923], [0.708, 1.482, 24.605], [0.605, 3.437, 17.727], [0.464, 4.351, 19.478], [2.458, 2.776, 24.23], [7.686, 0.656, 20.866], [7.707, 9.173, 24.654], [0.705, 9.174, 24.655], [2.316, 9.55, 16.756], [4.894, 8.643, 16.934], [2.611, 6.668, 20.394], [2.457, 8.027, 24.231], [4.209, 9.171, 24.654], [0.708, 3.924, 24.657], [9.675, 0.831, 18.68], [7.708, 1.481, 24.604], [7.247, 8.367, 19.835], [4.207, 1.48, 24.599], [2.458, 4.249, 22.841], [9.458, 1.527, 22.647], [5.958, 8.025, 24.227], [9.457, 8.025, 24.227], [0.866, 7.531, 16.326], [3.646, 3.337, 14.695], [9.757, 8.109, 20.192], [9.851, 10.262, 12.488], [6.249, 7.304, 13.672], [6.092, 6.085, 15.853], [4.094, 0.118, 21.04], [6.185, 3.479, 15.688], [7.767, 3.83, 12.111], [5.934, 10.087, 9.379], [2.268, 0.602, 18.68], [4.043, 1.24, 10.22], [2.745, 4.552, 12.494], [4.359, 2.172, 12.574], [3.766, 0.176, 14.772], [2.383, 4.237, 16.49], [7.367, 10.171, 17.09], [8.398, 3.485, 14.383]]}, "structure_after_r2SCAN": {"cell_angstrom": [10.5, 10.5, 30.0], "elements": "Si Si Si Si O Si O O O O O O O O Si O Si O O O O Si Si O Si O Si Si O Si O Si O O Si O O Si Si O Si O O O Si O Si O O O O O O O O Si O O O Si O O O O O O Si O O O Si O O O O Hf Hf Hf O O Hf O Hf O Hf O O Hf O O Hf Hf O O Hf Hf O O Hf Hf O O O O Hf O O Hf O Hf O O Hf O O O O O O O Hf O O O O Hf Hf O O O O O Hf Hf O O O O O O O O Hf Hf La O Ra O Ra O O La La O O O O O Ra La Ra O", "tags": "101101010100101010011001100100000010100100011100110111110010110101011110122222222111122111122121111111221112212121212212111211212211122212122222111111111111111111", "positions_angstrom": [[7.082, 10.117, 10.49], [0.029, 0.477, 6.334], [5.109, 1.762, 11.312], [2.51, 0.774, 10.073], [0.359, 4.674, 5.695], [2.3, 5.343, 11.023], [9.82, 3.483, 7.717], [3.187, 4.418, 10.024], [0.684, 6.24, 7.904], [6.403, 0.769, 11.508], [0.181, 1.954, 5.682], [3.672, 9.9, 7.986], [9.748, 7.488, 10.202], [10.15, 7.222, 5.706], [4.671, 4.02, 9.558], [7.643, 7.976, 5.784], [10.287, 6.184, 9.315], [6.54, 6.491, 7.582], [8.519, 3.264, 5.414], [4.942, 7.837, 9.378], [-0.237, 2.211, 15.923], [5.299, 6.483, 8.594], [2.772, 0.63, 7.384], [3.474, 3.224, 20.236], [0.546, 10.168, 11.53], [7.267, 3.893, 7.636], [9.726, 9.904, 8.855], [8.583, 7.51, 11.38], [4.418, 3.445, 8.085], [9.18, 8.419, 6.21], [9.658, 9.838, 5.534], [4.358, 3.107, 6.515], [4.987, 6.878, 5.503], [2.139, 1.494, 8.613], [3.866, 3.806, 13.205], [1.559, 10.446, 6.542], [2.817, 6.898, 11.142], [0.732, 6.16, 6.274], [6.57, 6.749, 5.993], [7.352, 8.643, 11.101], [3.713, 6.039, 6.166], [9.44, 8.628, 7.829], [3.912, 6.239, 7.77], [8.398, 3.327, 10.016], [4.492, 9.349, 9.242], [3.158, 9.519, 10.293], [8.556, 4.02, 8.591], [9.779, 0.637, 7.778], [5.597, 3.097, 10.54], [0.083, 9.251, 14.609], [2.232, 6.563, 5.773], [5.6, 1.759, 15.705], [5.579, 5.348, 9.661], [7.869, 9.608, 14.294], [0.787, 5.404, 10.392], [9.306, 9.371, 13.68], [7.074, 5.351, 5.343], [8.817, 5.601, 8.914], [5.28, 4.576, 13.128], [9.993, 3.36, 6.105], [7.831, 6.135, 11.632], [1.568, 0.973, 11.353], [3.708, 4.437, 5.818], [0.468, 9.873, 9.876], [3.584, 1.677, 6.426], [9.237, 7.971, 12.764], [7.146, 3.866, 6.011], [4.043, 8.806, 12.687], [1.426, 8.943, 12.09], [8.455, 10.422, 9.731], [2.898, 8.421, 11.702], [5.812, 2.971, 5.781], [4.047, 4.806, 17.413], [0.216, 7.47, 24.583], [7.22, 7.47, 24.576], [3.719, 0.851, 23.105], [5.468, 3.516, 24.206], [7.219, 0.853, 23.107], [5.469, 4.986, 22.813], [8.971, 7.515, 22.62], [8.968, 3.515, 24.212], [5.866, 3.776, 19.515], [4.381, 7.199, 17.163], [5.572, 6.412, 18.786], [3.152, 10.036, 18.433], [5.47, 7.514, 22.62], [8.97, 4.987, 22.822], [4.11, 4.868, 19.404], [4.75, 0.879, 18.716], [1.467, 8.83, 19.252], [9.303, 4.015, 16.049], [7.219, 6.101, 23.103], [7.215, 4.663, 24.633], [8.67, 4.107, 19.986], [0.219, 6.103, 23.108], [7.417, 5.315, 19.06], [2.07, 5.773, 19.058], [9.107, 6.366, 18.659], [0.198, 0.888, 17.373], [1.886, 1.968, 20.547], [0.485, 3.394, 20.482], [9.66, 9.708, 17.357], [1.966, 2.267, 22.623], [1.968, 10.239, 22.822], [9.084, 2.208, 20.467], [0.142, 0.886, 21.025], [2.572, 6.974, 16.362], [0.217, 0.853, 23.108], [5.471, 2.263, 22.623], [5.632, 7.714, 20.472], [1.965, 7.518, 22.625], [-0.092, 5.563, 15.513], [3.719, 6.102, 23.104], [0.361, 6.466, 20.928], [3.72, 7.468, 24.578], [7.682, 4.352, 17.21], [8.968, 10.238, 22.817], [3.72, 4.661, 24.631], [3.885, 8.314, 19.43], [5.47, 10.236, 22.816], [5.264, 1.931, 20.308], [3.847, 6.24, 20.965], [7.082, 6.318, 20.884], [0.218, 2.221, 24.583], [0.228, 4.118, 17.693], [0.016, 5.053, 19.442], [1.969, 3.515, 24.208], [7.207, 1.359, 20.843], [7.217, 9.912, 24.633], [0.216, 9.913, 24.634], [1.869, 10.15, 16.784], [4.412, 9.199, 16.947], [2.13, 7.343, 20.376], [1.968, 8.766, 24.21], [3.719, 9.91, 24.632], [0.219, 4.663, 24.636], [9.25, 1.49, 18.655], [7.219, 2.22, 24.582], [6.725, 9.034, 19.722], [3.718, 2.219, 24.577], [1.969, 4.988, 22.819], [8.968, 2.266, 22.626], [5.469, 8.764, 24.206], [8.968, 8.764, 24.206], [0.427, 8.037, 16.501], [3.356, 3.503, 14.683], [9.268, 8.831, 20.217], [9.744, 10.449, 12.383], [6.22, 7.546, 13.64], [5.595, 6.595, 15.846], [3.612, 0.812, 21.022], [5.793, 3.888, 15.787], [7.61, 3.965, 12.186], [5.886, 10.117, 9.375], [1.806, 1.224, 18.696], [4.011, 1.267, 10.248], [2.592, 4.565, 12.426], [4.267, 2.242, 12.596], [3.559, 0.43, 14.853], [1.981, 4.718, 16.309], [6.974, 10.529, 17.214], [8.042, 3.915, 14.405]]}, "run_times": ["melt and quench of 2 cells with the learned potential PET-MAD, 64 runs (162 atoms): 2,928 to 5,736 s each on 4 vCPUs (AMD EPYC, Intel Xeon).", "r²SCAN relaxation, 128 runs (162 atoms): 255 to 2,929 s each on 16 vCPUs (AMD EPYC, Intel Xeon).", "HSE06 single point, 4 runs (162 atoms): 498 to 577 s each on 16 vCPUs (AMD EPYC)."]}